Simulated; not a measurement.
{"formula": "RbGaCr2O8", "space_group": "C2/m", "property": "point defect", "of": {"defect": "interstitial H"}, "method": {"name": "HSE06 supercell at one k-point, with the atoms held where r²SCAN left them after a search in PBEsol, and corrected for its size", "program": "VASP 6.6.1, with our DFT code for the band gap and the permittivities, and pydefect 0.10.1 for the correction"}, "notes": ["Charges from +1 to −1 were calculated, in a supercell of 48 atoms whose images lie 9.7 Å apart. There, at one mean-value k-point, away from Γ, VASP relaxed twelve defect structures with PBEsol, and then, with r²SCAN, the best at each charge that the defect held. A relaxation stops, often at its first step in the second functional, once it is predicted to gain under 4 meV more in the first or 8 meV in the second, and that gain is counted. One that runs out of steps may have up to 50 meV left. The size correction (after Kumagai and Oba) uses a static permittivity of 5.4 to 9.1 by axis.", "Each charge's spin was chosen at a k-point that splits degenerate levels, and in PBEsol unless another came close there, so a higher one may be the true one. Only its likeliest places were calculated, so a lower one may have been missed. Only the nearest neighbours are listed, so longer bonds may be left out.", "The remaining notes are on the crystal's structure and ground state.", "In a chromate or an alkali metal's vanadate, the gap in r²SCAN can be too wide, as four were by 15 to 23% in our tests."], "caution": "Some of these results are doubtful; see the notes after them.", "values": {"host_band_gap_eV": 3.76, "stable_charges": [1, 0, -1], "transition_levels": [{"charges": "+1/0", "above_valence_band_eV": 1.86, "below_conduction_band_eV": 1.91}, {"charges": "0/-1", "above_valence_band_eV": 3.11, "below_conduction_band_eV": 0.65}]}, "structure": {"cell": {"a": 8.59, "b": 5.442, "c": 8.035, "beta": 95.94}, "sites": [["Rb", "2a", 0, 0, 0], ["Ga", "2c", 0, 0, 0.5], ["Cr", "4i", 0.3771, 0, 0.695], ["O", "4i", 0.2278, 0, 0.5518], ["O", "4i", 0.3231, 0, 0.8794], ["O", "8j", 0.0159, 0.2491, 0.327]], "relaxed_in": "r²SCAN", "starting_structure": "a calculated one from the Materials Cloud three-dimensional crystals database, as copied in the data set Massive Atomic Diversity"}, "ground_state": {"method": "r²SCAN", "program": "our DFT code", "energy_above_hull_meV_per_atom": 0, "magnetic_order": "none"}, "notes_on_the_results": {"notes": ["VASP then ran HSE06 on three of the defect's structures and on the perfect cell, with the atoms held. Those are the states that were stable in r²SCAN or might become so, and the hybrid hasn't tested any other charge. The valence-band top is the perfect cell's highest level, moved by r²SCAN's step from its k-point to the true top, and the gap of 3.8 eV is HSE06's by our DFT code.", "As the Fermi level rises through the gap, the defect's charge goes from +1 to 0, then −1. (+1/0) lies 1.86 eV above the valence-band top and 1.91 eV below the conduction-band bottom. (0/−1) lies 3.11 eV above the valence-band top and 0.65 eV below the conduction-band bottom.", "Counting from the valence-band top, the study from r²SCAN's energies, in the same gap, has (+1/0) at 2.24 eV; (0/−1) at 3.34 eV.", "At a charge of +1, it has 1 O at 1.04 Å. At a charge of 0, with one unpaired electron and 82% of the atoms' spin on one Cr, it has 1 O at 1.03 Å. At a charge of −1, with two unpaired electrons and 84% of the atoms' spin on two Cr, it has 1 O at 1.05 Å.", "At a charge of −1, HSE06 leaves a force of 1.0 eV/Å, net of any in the perfect cell, on an atom, so that state might gain up to some tenths of an eV by relaxing.", "In the study in r²SCAN, the last electron at a charge of −1 is bound hardly more deeply, if at all, than one that traps itself in the perfect crystal, which gains 0.55 eV with its self-interaction avoided. So it may belong or pass to the host, and that charge may not be stable. In such a compound of Cr, HSE06's gap may be too wide as well as too narrow, and the levels' depths err with it."], "on_the_method": {"known_error": "This sort of defect wasn't checked systematically, but donors' levels deeper than 0.1 eV were 0.3 eV from measured ones on average, and anion vacancies' 0.5 eV."}}, "run_times": {"this_property": ["Our DFT code, r²SCAN single point (12 atoms, 48 k-points): 9 s on 4 vCPUs (Intel Xeon).", "Our DFT code, HSE06 single point with band energies (12 atoms, 63 k-points, bands at 5 k-points): 86 s on 16 vCPUs (AMD EPYC).", "Our DFT code, r²SCAN single point with band energies (12 atoms, 108 k-points, bands at 4 k-points): 12 s on 4 vCPUs (Intel Xeon).", "Our DFT code, r²SCAN DFPT Γ-point phonons, permittivity and Born charges with their ground state (12 atoms, 96 k-points, further k-points of its own for the field's response): 29 s on 16 vCPUs (AMD EPYC).", "pydefect, finite-size charge corrections, 14 runs: 1 to 3 s each on 4 vCPUs (AMD EPYC), summing to 31 s.", "Its runs, timed or not, include those on the perfect crystal, and the semilocal search for the defect's structures."]}}